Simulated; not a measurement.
{"formula": "SrPd4P2", "space_group": "P4_2/mnm", "property": "relaxed structure and formation energy", "method": {"name": "r²SCAN", "program": "dft", "known_error": "On compounds other than oxides and halides in our tests, it missed measured formation enthalpies by 0.06 eV per atom and volumes by 1.6% on average. Its competing phases and elements may have used any of our builds. Put on one zero, their energies agreed within 0.13 meV per atom in nine of ten, but about one magnetic run in fifty ended in another state."}, "notes": ["A learned potential took the relaxation's first steps, and DFT finished it. No distortion of lower symmetry was looked for, except any that an order of spins or orbitals brings, so the crystal may be unstable against one.", "The hull is built from a list of measured and predicted phases of these elements, in the same method. Most of those were relaxed by a learned potential and then loosely by DFT, which in a few left the potential's cell as it was.", "In our tests the cohesive energies of 22 transition metals missed by 0.4 eV per atom on average, and a compound carries its elements' errors in proportion.", "The states at the Fermi level are averaged over about 0.1 eV.", "The formation energy is relative to fcc Sr (ferromagnetic in r²SCAN, unlike the real metal; the moments lower that metal by about 8 meV per Sr atom), fcc Pd (ferromagnetic in r²SCAN, unlike the real metal; the moments lower that metal by about 10 meV per Pd atom) and black P (measured enthalpies usually start from red P or else from white P, which lies higher)."], "values": {"formation_energy_eV_per_atom": -0.761, "energy_above_hull_meV_per_atom": 47, "cohesive_energy_eV_per_atom": 4.33, "band_gap_eV": 0.0, "states_at_fermi_level_per_eV_per_atom": 0.51, "unenhanced_sommerfeld_coefficient_mJ_per_K2_per_mol_of_atoms": 1.19, "density_g_per_cm3": 8.14, "volume_Å3_per_atom": 16.76, "magnetic_order": "none", "dimensions_of_bonding": 3, "is_polar": false, "nearest_neighbours_Å": {"Pd–P": 2.42, "Sr–P": 3.1}, "neighbours": {"Sr": "6 P (2 at 3.10 and 4 at 3.13 Å) [SrP₆ octahedron, angles 73 to 107°]", "Pd": "3 P (2 at 2.42 and 1 at 2.64 Å) and 6 Pd (1 at 2.76, 4 at 2.81 and 1 at 2.99 Å)", "P": "6 Pd (4 at 2.42 and 2 at 2.64 Å) and 3 Sr (1 at 3.10 and 2 at 3.13 Å)"}, "shortest_distances_of_other_pairs_Å": {"Sr–Pd": 3.32, "Sr–Sr": 3.71}, "lowest_mixture_of_other_formulas": [{"formula": "Sr2Pd4P3", "space_group": "I-4m2", "share_of_atoms": 0.514, "formation_energy_eV_per_atom": -0.967, "structure_is_by_analogy": true}, {"formula": "SrPd6P2", "space_group": "Pa-3", "share_of_atoms": 0.257, "formation_energy_eV_per_atom": -0.739, "structure_is_by_analogy": true}, {"formula": "Pd3P", "space_group": "Pnma", "share_of_atoms": 0.229, "formation_energy_eV_per_atom": -0.509, "structure_is_from": "the Materials Project"}], "energy_above_that_mixture_meV_per_atom": 43}, "structure": {"cell": {"a": 7.953, "c": 3.71}, "sites": [["Sr", "2a", 0, 0, 0], ["Pd", "8i", 0.1655, 0.5891, 0], ["P", "4f", 0.276, 0.276, 0]], "relaxed_in": "r²SCAN", "before_relaxation": {"source": "a calculated one from the Alexandria database", "space_group": "P4_2/mnm", "cell": {"a": 7.959, "c": 3.764}, "sites": [["Sr", "2a", 0, 0, 0], ["Pd", "8i", 0.1685, 0.5851, 0], ["P", "4f", 0.2752, 0.2752, 0]]}}, "notes_on_the_results": {"notes": ["Through its 6 P, Sr shares edges with 2 Sr and 12 Pd, and corners with 8 Sr (Sr–P–Sr 144°) and 12 Pd. Through its 3 P, Pd shares edges with 3 Sr and 1 Pd, and corners with 3 Sr and 13 Pd (Pd–P–Pd 67 to 145°).", "The crystal lies 47 meV per atom above another structure of this formula, one built by analogy with a form of CePt₄P₂, in space group Pnma. That structure has a formation energy of −0.808 eV per atom and 17.2 Å³ per atom, and is listed with 28 atoms in its primitive cell. On its own mesh of k-points, that structure's gap is zero in r²SCAN.", "The relaxed crystal is itself among the listed phases, one from Alexandria.", "No lower state came from starting with parallel spins."]}, "run_times": {"relaxation_and_ground_state": ["The learned potential PET-MAD, first guess at the structure, which DFT may not use (14 atoms): 9 s on 4 vCPUs (AMD EPYC).", "r²SCAN single point, 5 runs (14 atoms): from 12 s (160 k-points, light settings) to 23 s (400 k-points) on 4 vCPUs (AMD EPYC), summing to 89 s.", "r²SCAN relaxation, 2 runs (14 atoms): 11 s (160 k-points, 6 steps) and 17 s (400 k-points, 5 steps) on 16 vCPUs (AMD EPYC).", "r²SCAN single point with band energies (14 atoms, 192 k-points, bands at 118 k-points): 13 s on 16 vCPUs (AMD EPYC).", "Together these used 17 vCPU-minutes."]}}